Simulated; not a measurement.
{"formula": "BaSrInWO6", "space_group": "C2/c", "property": "Bader charges", "method": {"name": "r²SCAN+U (U = 3 eV on W), with Bader's analysis of the density", "program": "our DFT code", "known_error": "In our tests on over 100 crystals, our DFT code's and VASP's mean charges of an element differed by 0.01 e in the median, and by about 0.3 e at most, in perchlorates, where our DFT code's match a calculation with all the electrons."}, "notes": ["A Bader charge is not an oxidation state: in a salt it's usually smaller, and in an alloy it also counts how the atoms share the space.", "Our own script averages the atoms' charges, and gives any maximum of the density on a bond between two like atoms of a non-metal or metalloid to those atoms.", "The values leave out spin–orbit coupling.", "The remaining notes are on the crystal's structure and ground state.", "The gap in r²SCAN+U may be too narrow, but a U on Mo or W can also open a gap in a crystal that is really a metal.", "The magnetic orders were compared without spin–orbit coupling, which is strong on W, and can change which is lowest.", "r²SCAN+U can choose the wrong magnetic order, or give one to a crystal that really has none.", "A U can give moments to a compound with one d electron that really has none, as it does the metal SrVO₃, and VO₂, whose ions really pair."], "values": {"mean_charges_e": {"Ba": 1.58, "Sr": 1.64, "In": 1.99, "W": 2.85, "O": -1.34}, "mean_basin_volumes_Å3": {"Ba": 21.4, "Sr": 16.7, "In": 11.0, "W": 9.5, "O": 13.2}}, "structure": {"cell": {"a": 8.242, "b": 8.125, "c": 8.25, "beta": 90.02}, "sites": [["Ba", "4e", 0, 0.5062, 0.25], ["Sr", "4e", 0, 0.0084, 0.25], ["In", "4c", 0.25, 0.25, 0], ["W", "4d", 0.25, 0.25, 0.5], ["O", "8f", 0.008, 0.2249, 0.5339], ["O", "8f", 0.2151, 0.2422, 0.2578], ["O", "8f", 0.2324, 0.4841, 0.4989]], "relaxed_in": "r²SCAN+U (U = 3 eV on W)", "starting_structure": "a calculated one from the Alexandria database"}, "ground_state": {"method": "r²SCAN+U", "program": "our DFT code", "energy_above_hull_meV_per_atom": 41, "magnetic_order": "antiferromagnetic"}, "notes_on_the_results": {"notes": ["The remaining notes are on the crystal's structure and ground state.", "The crystal's relaxation began in space group P-1 with 20 atoms in the primitive cell, and ended within 0.03 Å of the higher symmetry of space group C2/c."]}, "run_times": {"this_property": ["Our DFT code, r²SCAN+U single point with Bader charges (20 atoms, 150 k-points, spin-polarised): 82 s on 16 vCPUs (AMD EPYC)."]}}